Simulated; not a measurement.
{"formula": "TbS", "space_group": "Fm-3m", "property": "plasma frequency and Fermi velocity", "method": {"name": "r²SCAN", "program": "Our DFT code and BoltzTraP2 26.3.1", "known_error": "In our tests on 28 metals, its plasma frequencies missed the measured ones by 13% in the median and were mostly too high, most of all in the magnets Fe and FeSn, at 1.7 and 2.6 times the measured."}, "notes": ["BoltzTraP2 interpolated the bands from 165 irreducible k-points. The sums over the Fermi surface are at 300 K, without spin–orbit coupling. The plasma frequency is Drude's, unscreened. All electrons are taken to have one mean free path λ, which isn't calculated. Correlations that make electrons heavier are left out.", "The remaining notes are on the crystal's structure and ground state.", "Tb is calculated as trivalent, with its 4f electrons held in the core, so their moment and levels are left out. Its PAW file is pslibrary's, regenerated with an added f projector that was set by agreement with VASP."], "values": {"plasma_frequency_eV": 7.1, "rms_fermi_velocity_1e5_m_per_s": 9.77, "resistivity_times_mean_free_path_1e-16_ohm_m2": 10.0}, "structure": {"cell": {"a": 5.538}, "sites": [["Tb", "4a", 0, 0, 0], ["S", "4b", 0.5, 0.5, 0.5]], "relaxed_in": "r²SCAN", "starting_structure": "a measured one from the Crystallography Open Database"}, "ground_state": {"method": "r²SCAN", "program": "our DFT code", "energy_above_hull_meV_per_atom": 0, "magnetic_order_without_4f_moments": "none"}, "run_times": {"this_property": ["Our DFT code, r²SCAN single point with band energies, 3 runs (2 atoms, 1,024 k-points): from 3 s (bands at 72 k-points) to 7 s (bands at 320 k-points) on 4 vCPUs (AMD EPYC), summing to 14 s.", "BoltzTraP2, band interpolation and Boltzmann transport, 2 runs (2 atoms, 3 bands): 9 s (165 irreducible k-points) and 11 s (72 irreducible k-points) on 4 vCPUs (Intel Xeon).", "Together these used 2.3 vCPU-minutes."]}}